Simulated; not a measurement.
{"formula": "NiAlAtO6", "space_group": "P4_2nm", "property": "a calculation that gave no result", "of": {"calculation": "magnetocrystalline anisotropy", "settings": {"functional": "r2SCAN", "self-consistent": false}}, "method": {"name": "magnetocrystalline anisotropy, for the crystal as relaxed in r²SCAN+U (U = 2.4 eV on Ni)", "program": "dft"}, "notes": ["The remaining notes are on the crystal's structure and ground state.", "Nearly all the compounds of At from which the hull is built are copies of like elements' compounds, so a missing competing phase is likelier than usual.", "Spin–orbit coupling, left out unless a result names it, is strong in At. In our r²SCAN tests it raised four astatides' formation energies by 0.2 eV per At atom, lowered KAtF₄'s by as much, and narrowed the astatides' gaps by up to 0.9 eV.", "In our tests on oxides of divalent Mn or Ni, the gap in r²SCAN with a U was mostly too narrow, by up to 1.8 eV.", "r²SCAN+U can choose the wrong magnetic order, or give one to a crystal that really has none."], "caution": "The crystal's structure or ground state is in some doubt; see the notes after the results.", "structure": {"cell": {"a": 4.611, "c": 9.096}, "sites": [["Ni", "2a", 0, 0, 0], ["Al", "2a", 0, 0, 0.3305], ["At", "2a", 0, 0, 0.6668], ["O", "4c", 0.1909, 0.1909, 0.4928], ["O", "4c", 0.2046, 0.2046, 0.8319], ["O", "4c", 0.1911, 0.1911, 0.174]], "relaxed_in": "r²SCAN+U (U = 2.4 eV on Ni)", "starting_structure": "a guess, made by putting other elements into another crystal's structure, with its cell estimated from like compounds, by learned potentials and a fit to DFT's volumes"}, "ground_state": {"method": "r²SCAN+U", "program": "dft", "energy_above_hull_meV_per_atom": 95, "magnetic_order": "antiferromagnetic"}, "notes_on_the_results": {"notes": ["The anisotropy is not settled, since the spins' response to spin–orbit coupling comes out unstable. An unstable response may be the method's fault, or the calculated collinear order may be no minimum.", "The remaining notes are on the crystal's structure and ground state.", "The ground state's band edges weren't searched for again with spin–orbit coupling, so its gap with that may be too wide."]}, "run_times": {"this_calculation": ["r²SCAN single point with force-theorem magnetic anisotropy, stopped by an error, 3 runs (36 atoms, 54 k-points, spin-polarised): 5.5 to 7.5 min each on 16 vCPUs (Intel Xeon), summing to 20 min."]}}